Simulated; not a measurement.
{"formula": "Ag(AsF6)2", "space_group": "P-1", "property": "shifts of the vibrations at Γ with pressure", "method": {"name": "harmonic modes at Γ, from force constants by displacements in r²SCAN+rVV10, in cells with 2% less and more volume, with the shape and atoms relaxed, in the same magnetic order", "program": "The DFT code, with our own scripts for the modes and their slopes", "known_error": "We haven't tested a magnet's slopes against measurement, but in 14 insulators without moments, half of 62 measured slopes, all under 10 cm⁻¹ per GPa, were met within 0.4."}, "notes": ["A Grüneisen parameter is −d ln ν/d ln V, and a slope is that times the frequency over the bulk modulus, both at zero pressure and 0 K.", "In our tests, two codes' Grüneisen parameters differed by up to 0.15 for lines above 170 cm⁻¹, and mostly by up to 0.4 for those from 90 to 150, and none under 90 was compared. For a line near 90 cm⁻¹ that pressure softens fast, they were −5.9 and −4.4.", "Polar modes are taken at their transverse frequencies.", "The cell's angles change too, so the axes' changes needn't add up to the volume's.", "The remaining notes are on the crystal's structure and ground state.", "Without a U, the gap in r²SCAN+rVV10 of a compound with moments on an open d shell can be several times too narrow.", "r²SCAN+rVV10 can choose the wrong magnetic order, or give one to a crystal that really has none."], "caution": "The crystal's structure or ground state is in some doubt; see the notes after the results.", "structure": {"cell": {"a": 4.98, "b": 5.142, "c": 8.286, "alpha": 75.84, "beta": 88.8, "gamma": 67.5}, "sites": [["Ag", "1a", 0, 0, 0], ["As", "2i", 0.2451, 0.5225, 0.7332], ["F", "2i", 0.1174, 0.271, 0.2671], ["F", "2i", 0.1862, 0.2899, 0.6383], ["F", "2i", 0.2154, 0.2889, 0.9359], ["F", "2i", 0.2946, 0.7476, 0.5606], ["F", "2i", 0.3119, 0.7319, 0.8654], ["F", "2i", 0.3842, 0.688, 0.2285]], "relaxed_in": "r²SCAN+rVV10", "starting_structure": "a guess, made by putting other elements into another crystal's structure, and relaxing or resizing it with learned potentials"}, "values": {"highest_mode_slope_cm-1_per_GPa": 4.0, "highest_mode_gruneisen_parameter": 0.12, "least_gruneisen_parameter_of_modes_from_50_cm-1": 0.05, "modes": [{"frequency_cm-1": 62, "symmetry": "Ag", "allowed_in": "Raman", "gruneisen_parameter": 2.0, "slope_cm-1_per_GPa": 5.3, "kinetic_energy_and_motion": "F 68%, As 32%; shifts AsF₆ groups"}, {"frequency_cm-1": 67, "symmetry": "Au", "allowed_in": "infrared", "gruneisen_parameter": 1.8, "slope_cm-1_per_GPa": 5.2, "kinetic_energy_and_motion": "F 76%, Ag 21%; turns AsF₆ groups"}, {"frequency_cm-1": 79, "symmetry": "Ag", "allowed_in": "Raman", "gruneisen_parameter": 2.4, "slope_cm-1_per_GPa": 8.2, "kinetic_energy_and_motion": "F 65%, As 35%; shifts AsF₆ groups"}, {"frequency_cm-1": 93, "symmetry": "Ag", "allowed_in": "Raman", "gruneisen_parameter": 2.5, "slope_cm-1_per_GPa": 10.2, "kinetic_energy_and_motion": "F 71%, As 29%; shifts AsF₆ groups"}, {"frequency_cm-1": 93, "symmetry": "Au", "allowed_in": "infrared", "gruneisen_parameter": 2.0, "slope_cm-1_per_GPa": 8.2, "kinetic_energy_and_motion": "F 88%; turns AsF₆ groups"}, {"frequency_cm-1": 97, "symmetry": "Au", "allowed_in": "infrared", "gruneisen_parameter": 1.9, "slope_cm-1_per_GPa": 8.2, "kinetic_energy_and_motion": "F 75%, Ag 22%; turns AsF₆ groups"}, {"frequency_cm-1": 99, "symmetry": "Ag", "allowed_in": "Raman", "gruneisen_parameter": 2.3, "slope_cm-1_per_GPa": 9.8, "kinetic_energy_and_motion": "F 93%; turns AsF₆ groups"}, {"frequency_cm-1": 121, "symmetry": "Au", "allowed_in": "infrared", "gruneisen_parameter": 1.8, "slope_cm-1_per_GPa": 9.2, "kinetic_energy_and_motion": "Ag 62%, F 30%"}, {"frequency_cm-1": 126, "symmetry": "Ag", "allowed_in": "Raman", "gruneisen_parameter": 1.7, "slope_cm-1_per_GPa": 9.5, "kinetic_energy_and_motion": "F 94%; turns AsF₆ groups"}, {"frequency_cm-1": 165, "symmetry": "Ag", "allowed_in": "Raman", "gruneisen_parameter": 1.4, "slope_cm-1_per_GPa": 9.7, "kinetic_energy_and_motion": "F 88%; turns AsF₆ groups"}, {"frequency_cm-1": 177, "symmetry": "Au", "allowed_in": "infrared", "gruneisen_parameter": 0.32, "slope_cm-1_per_GPa": 2.5, "kinetic_energy_and_motion": "F 55%, Ag 42%"}, {"frequency_cm-1": 195, "symmetry": "Au", "allowed_in": "infrared", "gruneisen_parameter": 0.31, "slope_cm-1_per_GPa": 2.6, "kinetic_energy_and_motion": "F 61%, Ag 34%"}, {"frequency_cm-1": 228, "symmetry": "Au", "allowed_in": "infrared", "gruneisen_parameter": 0.3, "slope_cm-1_per_GPa": 3.0, "kinetic_energy_and_motion": "F 96%; bends AsF₆ groups"}, {"frequency_cm-1": 232, "symmetry": "Ag", "allowed_in": "Raman", "gruneisen_parameter": 0.45, "slope_cm-1_per_GPa": 4.5, "kinetic_energy_and_motion": "F 100%; bends AsF₆ groups"}, {"frequency_cm-1": 250, "symmetry": "Ag", "allowed_in": "Raman", "gruneisen_parameter": 0.12, "slope_cm-1_per_GPa": 1.4, "kinetic_energy_and_motion": "F 99%; bends AsF₆ groups"}, {"frequency_cm-1": 256, "symmetry": "Au", "allowed_in": "infrared", "gruneisen_parameter": 0.33, "slope_cm-1_per_GPa": 3.6, "kinetic_energy_and_motion": "F 81%; bends AsF₆ groups"}, {"frequency_cm-1": 256, "symmetry": "Ag", "allowed_in": "Raman", "gruneisen_parameter": 0.5, "slope_cm-1_per_GPa": 5.5, "kinetic_energy_and_motion": "F 96%; bends AsF₆ groups"}, {"frequency_cm-1": 280, "symmetry": "Au", "allowed_in": "infrared", "gruneisen_parameter": 0.45, "slope_cm-1_per_GPa": 5.5, "kinetic_energy_and_motion": "F 91%; bends AsF₆ groups"}, {"frequency_cm-1": 308, "symmetry": "Ag", "allowed_in": "Raman", "gruneisen_parameter": 0.09, "slope_cm-1_per_GPa": 1.1, "kinetic_energy_and_motion": "F 64%, As 36%; bends AsF₆ groups"}, {"frequency_cm-1": 328, "symmetry": "Au", "allowed_in": "infrared", "gruneisen_parameter": 0.16, "slope_cm-1_per_GPa": 2.4, "kinetic_energy_and_motion": "F 63%, As 37%; bends AsF₆ groups"}, {"frequency_cm-1": 340, "symmetry": "Au", "allowed_in": "infrared", "gruneisen_parameter": 0.07, "slope_cm-1_per_GPa": 1.1, "kinetic_energy_and_motion": "F 69%, As 30%; bends AsF₆ groups"}, {"frequency_cm-1": 347, "symmetry": "Au", "allowed_in": "infrared", "gruneisen_parameter": 0.26, "slope_cm-1_per_GPa": 3.9, "kinetic_energy_and_motion": "F 95%; bends AsF₆ groups"}, {"frequency_cm-1": 357, "symmetry": "Ag", "allowed_in": "Raman", "gruneisen_parameter": 0.29, "slope_cm-1_per_GPa": 4.5, "kinetic_energy_and_motion": "F 95%; bends AsF₆ groups"}, {"frequency_cm-1": 358, "symmetry": "Au", "allowed_in": "infrared", "gruneisen_parameter": 0.05, "slope_cm-1_per_GPa": 0.8, "kinetic_energy_and_motion": "F 81%, As 19%; bends AsF₆ groups"}, {"frequency_cm-1": 361, "symmetry": "Ag", "allowed_in": "Raman", "gruneisen_parameter": 0.26, "slope_cm-1_per_GPa": 4.1, "kinetic_energy_and_motion": "F 96%; bends AsF₆ groups"}, {"frequency_cm-1": 365, "symmetry": "Ag", "allowed_in": "Raman", "gruneisen_parameter": 0.24, "slope_cm-1_per_GPa": 3.8, "kinetic_energy_and_motion": "F 85%, As 15%; bends AsF₆ groups"}, {"frequency_cm-1": 399, "symmetry": "Ag", "allowed_in": "Raman", "gruneisen_parameter": 0.22, "slope_cm-1_per_GPa": 3.9, "kinetic_energy_and_motion": "F 87%; bends AsF₆ groups"}, {"frequency_cm-1": 402, "symmetry": "Au", "allowed_in": "infrared", "gruneisen_parameter": 0.27, "slope_cm-1_per_GPa": 4.7, "kinetic_energy_and_motion": "F 86%; bends AsF₆ groups"}, {"frequency_cm-1": 412, "symmetry": "Ag", "allowed_in": "Raman", "gruneisen_parameter": 0.22, "slope_cm-1_per_GPa": 3.9, "kinetic_energy_and_motion": "F 78%, As 22%; bends AsF₆ groups"}, {"frequency_cm-1": 414, "symmetry": "Au", "allowed_in": "infrared", "gruneisen_parameter": 0.35, "slope_cm-1_per_GPa": 6.3, "kinetic_energy_and_motion": "F 86%; bends AsF₆ groups"}, {"frequency_cm-1": 430, "symmetry": "Ag", "allowed_in": "Raman", "gruneisen_parameter": 0.2, "slope_cm-1_per_GPa": 3.7, "kinetic_energy_and_motion": "F 98%; stretches As–F antisymmetrically"}, {"frequency_cm-1": 464, "symmetry": "Au", "allowed_in": "infrared", "gruneisen_parameter": 0.31, "slope_cm-1_per_GPa": 6.3, "kinetic_energy_and_motion": "F 98%; stretches As–F antisymmetrically"}, {"frequency_cm-1": 520, "symmetry": "Ag", "allowed_in": "Raman", "gruneisen_parameter": 0.3, "slope_cm-1_per_GPa": 6.8, "kinetic_energy_and_motion": "F 98%; stretches As–F antisymmetrically"}, {"frequency_cm-1": 527, "symmetry": "Au", "allowed_in": "infrared", "gruneisen_parameter": 0.31, "slope_cm-1_per_GPa": 7.2, "kinetic_energy_and_motion": "F 97%; stretches As–F antisymmetrically"}, {"frequency_cm-1": 638, "symmetry": "Au", "allowed_in": "infrared", "gruneisen_parameter": 0.18, "slope_cm-1_per_GPa": 4.9, "kinetic_energy_and_motion": "F 93%; stretches As–F"}, {"frequency_cm-1": 655, "symmetry": "Ag", "allowed_in": "Raman", "gruneisen_parameter": 0.19, "slope_cm-1_per_GPa": 5.5, "kinetic_energy_and_motion": "F 94%; stretches As–F"}, {"frequency_cm-1": 717, "symmetry": "Au", "allowed_in": "infrared", "gruneisen_parameter": 0.05, "slope_cm-1_per_GPa": 1.5, "kinetic_energy_and_motion": "F 76%, As 24%; stretches As–F antisymmetrically"}, {"frequency_cm-1": 717, "symmetry": "Ag", "allowed_in": "Raman", "gruneisen_parameter": 0.06, "slope_cm-1_per_GPa": 1.8, "kinetic_energy_and_motion": "F 74%, As 26%; stretches As–F antisymmetrically"}, {"frequency_cm-1": 727, "symmetry": "Au", "allowed_in": "infrared", "gruneisen_parameter": 0.09, "slope_cm-1_per_GPa": 2.9, "kinetic_energy_and_motion": "F 82%, As 18%; stretches As–F antisymmetrically"}, {"frequency_cm-1": 731, "symmetry": "Ag", "allowed_in": "Raman", "gruneisen_parameter": 0.09, "slope_cm-1_per_GPa": 2.8, "kinetic_energy_and_motion": "F 79%, As 21%; stretches As–F antisymmetrically"}, {"frequency_cm-1": 746, "symmetry": "Au", "allowed_in": "infrared", "gruneisen_parameter": 0.14, "slope_cm-1_per_GPa": 4.7, "kinetic_energy_and_motion": "F 81%, As 19%; stretches As–F antisymmetrically"}, {"frequency_cm-1": 764, "symmetry": "Ag", "allowed_in": "Raman", "gruneisen_parameter": 0.12, "slope_cm-1_per_GPa": 4.0, "kinetic_energy_and_motion": "F 78%, As 22%; stretches As–F antisymmetrically"}], "bulk_modulus_GPa": 23, "percent_change_of_axes_for_1_percent_of_volume": {"a": 0.51, "b": 0.27, "c": 0.27}}, "ground_state": {"method": "r²SCAN+rVV10", "program": "dft", "energy_above_hull_meV_per_atom": 0, "magnetic_order": "ferromagnetic", "kind_of_order_is_decided_in_this_method": false}, "notes_on_the_results": {"notes": ["A separate calculation of its harmonic spectrum, by frozen waves, found no imaginary mode at its own wavevectors.", "The remaining notes are on the crystal's structure and ground state.", "The magnetic order is undecided, since the lowest states are too close to rank with confidence."]}, "run_times": {"this_property": ["r²SCAN+rVV10 relaxation in a fixed cell, 11 runs (15 atoms, 216 k-points, spin-polarised): from 25 s (1 step) to 93 s (7 steps) on 16 vCPUs (AMD EPYC), summing to 10 min.", "r²SCAN+rVV10 finite-difference Γ-point phonons with their ground state, 3 runs (15 atoms, 140 k-points, spin-polarised): 6.0 to 16 min each on 16 vCPUs, summing to 29 min.", "Together these used 11 vCPU-hours."]}}